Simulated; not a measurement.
{"formula": "Cu3N", "space_group": "Pm-3m", "property": "the band gap as a Kohn–Sham gap plus an explicit derivative discontinuity", "method": {"name": "the GLLB-SC potential, starting from the crystal as relaxed in r²SCAN", "program": "GPAW 26.7.0", "run_in": "GLLB-SC", "in_general": "Kuisma and colleagues' potential (2010) models exact exchange, and jumps when an electron is added. It runs self-consistently on the ground state's structure, in any antiferromagnetic order, without spin–orbit coupling. Against measured gaps (Tran and Blaha's list, 2017), at measured cells, ours err by 0.35 eV without bias for 29 common s–p semiconductors. They average 0.8 eV too high for 19 wide-gap insulators, and 0.9 too low for four copper(I) compounds. GPAW gives the levels and the discontinuity, and our own scripts find the band edges. Any check in JDFTx uses pseudopotentials from an atomic solver of our own, since it can't read GPAW's files."}, "structure": {"cell": {"a": 3.788}, "sites": [["Cu", "3c", 0, 0.5, 0.5], ["N", "1b", 0.5, 0.5, 0.5]], "relaxed_in": "r²SCAN", "starting_structure": "a measured one from the Crystallography Open Database"}, "values": {"band_gap_in_GLLB-SC_in_eV": 1.42, "excess_of_the_least_direct_gap_over_the_band_gap_in_GLLB-SC_in_eV": 0.57}, "notes_on_the_results": {"notes": ["Band gap in GLLB-SC, by GPAW, on the structure that r²SCAN gave: 1.42 eV, indirect, from R to M. The least direct gap is 1.98 eV, at a point near k = (0.5, 0.5, 0.19). Here k is in the reciprocal axes of the conventional cell.", "The Kohn–Sham levels lie 0.95 eV apart, and the derivative discontinuity raises the empty ones by 0.46 eV.", "Band gap in r²SCAN itself, by our DFT code in the ground state: 0.23 eV, indirect, from R to M."]}, "run_times": {"this_calculation": ["GPAW, GLLB-SC ground state and band-edge search (4 atoms, 500 k-points): 26 s on 16 vCPUs (AMD EPYC)."]}}